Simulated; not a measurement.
{"property": "XPS core-level shifts at a defect", "host": "β-Si₃N₄", "formula": "Si3N4", "space_group": "P6_3/m", "defect": "an interstitial C", "symbol": "C_i(-2)", "charge": -2, "series": ["Core-level shifts of C in β-Si₃N₄", "Core-level shifts of the host's atoms around an interstitial guest in β-Si₃N₄"], "method": "Every value is calculated by DFT, and not measured, in the plane-wave PAW program VASP 6.6.1. The cell has 168 sites, on a lattice from r²SCAN in our DFT code, with one mean-value k-point, a cutoff of 410 eV and the PAW files C, N and Si_GW. The start is the lowest state of this charge in an earlier search of many sites, shapes and spins, in r²SCAN and HSE06. Its relaxation is in the meta-GGA r²SCAN, as a closed shell. That state's bonds, charges and core levels are used to choose at most three atoms, within 5.5 Å of the defect. On that structure, r²SCAN, the screened hybrid HSE06 and the GGA PBEsol give each one's binding energy as the difference of two total energies (ΔSCF), without and with a whole core hole. Its electron leaves the cell, the valence electrons relax, and the atoms and the other core electrons are held. The hole has no spin, and there is no spin–orbit coupling. Such an energy holds a constant of the PAW file, so only its shift is given, from a reference in the same supercell. Our own code aligns each cell with the perfect one by its far atoms' core levels, and takes out the potential of a charged defect's images, as Kumagai and Oba's point charges (Phys. Rev. B 89, 195205) in the crystal's calculated static permittivity. Bader charges are from critic2, with the smooth valence density summed in the whole density's basins, so they can differ from all-electron ones. The warm-ups start from neutral atoms' density, which in a charged cell draws a harmless warning from VASP's mixer (BRMIX).", "definitions": "A positive shift is to a higher binding energy. It's that between two peaks of one sample, with one Fermi level, in the limit of few defects. A defect that moves the Fermi level also moves all the peaks together, which isn't counted. A charged defect's own potential is counted, with no screening by free carriers or by a nearby defect of the other sign. The initial-state part is from the Kohn–Sham core level in the ground state, and the screening part is the rest, which is negative where the electrons screen the hole better than at the reference. The final state is the one that an SCF with a closed shell reached, and there are no satellites, widths or intensities. Few atoms lie beside a dilute defect, so a shift doesn't show that its peak could be seen. A small v is a vacancy.", "lab_check": "This method missed its lab check, whose mark was a mean miss of 25%. On 36 shifts of a host's atom with one or two known bonds changed, r²SCAN's mean miss was 0.63 eV, or 56% of the measured shifts' mean size (59% in HSE06 and 52% in PBEsol). Of the 34 that were measured at 0.3 eV or more, it gave 33 the right sign and 1 almost no shift, but it gave the smaller shift of Si–H in silicon the wrong sign. All are lines of O, C, Si, Ge or As, so no metal's line was checked, and none was measured at a lone defect in a bulk crystal. They are of the same bond at a surface, at an interface or in a film, where its strain, screening and charge differ. Our shift was too large in 13 of the 14 where our defect was charged (mostly O–H), and too small in 15 of the 22 where it was neutral. On 6 shifts between two forms of a guest, mostly in heavily doped or implanted samples, r²SCAN's mean miss was 2.55 eV (89%), with every sign right. Most of that miss is from two shifts in SiO₂ between forms of opposite charge, which it made about 2.5 times too large.", "known_error": "In our tests in r²SCAN, a cell about twice as large moved 35 shifts at 16 charged defects by a mean 0.02 eV (1.5% of their mean size) and at most 0.08, and 12 shifts at 6 neutral ones by a mean 0.04 eV (6%) and at most 0.15, at a deep defect in silicon. A cutoff of 600 eV with harder PAW files for the light elements moved 20 shifts by a mean 0.01 eV (0.7%). Like atoms' core levels in the perfect cells differ by up to 0.04 eV, and mostly by under 0.01, so a shift of under 0.1 eV means little. Searching 47 defects again, with three times the random moves, found a state that was over 0.1 eV lower at 5 of their 154 stable charges (3%), all in oxides.", "notes": ["In our tests on a few gas molecules, the frozen core of this PAW file for Si made Si 2p shifts about 10% larger than all-electron ΔSCF's in PySCF with bonds to F or Cl, and about 20% with bonds to O."], "lines": [{"line": "C 1s", "atom": "C2", "which": "the defect's own C", "neighbours_in_r²SCAN": "1 N at 1.50 Å and 3 Si at 1.80 to 1.83 Å", "Bader_charge_in_r²SCAN_e": -1.84, "against": "the line of C_Si(0) in the same crystal", "shift_eV": {"r²SCAN": -7.17, "HSE06": -7.28, "PBEsol": -6.79}, "agreement_between_methods": "The three methods agree on the sign. They span 0.49 eV, or 7% of their mean size.", "parts_in_r²SCAN_eV": {"initial_state": -7.06, "screening": -0.11}, "alignment_and_images_included_in_r²SCAN_eV": -0.7, "reference_sites_in_r²SCAN": [{"neighbours": "4 N at 1.52 to 1.54 Å", "Bader_charge_e": 1.2}]}, {"line": "N 1s", "atom": "N1", "which": "part of the defect itself, on no site of N's own or sharing one", "neighbours_in_r²SCAN": "1 C at 1.50 Å and 3 Si at 1.76 to 2.05 Å", "Bader_charge_in_r²SCAN_e": -1.8, "against": "the mean line of N's sites in the perfect crystal", "shift_eV": {"r²SCAN": -2.35, "HSE06": -2.33, "PBEsol": -2.15}, "agreement_between_methods": "The three methods agree on the sign. They span 0.20 eV, or 9% of their mean size.", "parts_in_r²SCAN_eV": {"initial_state": -2.0, "screening": -0.35}, "alignment_and_images_included_in_r²SCAN_eV": -0.78, "reference_sites_in_r²SCAN": [{"share": 0.75, "neighbours": "3 Si at 1.73 to 1.74 Å", "Bader_charge_e": -2.31, "shift_from_the_mean_eV": 0.1}, {"share": 0.25, "neighbours": "3 Si at 1.73 Å", "Bader_charge_e": -2.31, "shift_from_the_mean_eV": -0.3}]}, {"line": "Si 2p", "atom": "Si4", "which": "the Si whose bonds the defect changes most, or one of several such, which is on or near a site of its own, 1.8 Å from the nearest part of the defect", "neighbours_in_r²SCAN": "3 N at 1.72 to 1.74 Å and 1 C at 1.80 Å", "Bader_charge_in_r²SCAN_e": 3.01, "against": "the line of Si in the perfect crystal", "shift_eV": {"r²SCAN": -1.67, "HSE06": -1.65, "PBEsol": -1.6}, "agreement_between_methods": "The three methods agree on the sign. They span 0.07 eV, or 4% of their mean size.", "parts_in_r²SCAN_eV": {"initial_state": -1.51, "screening": -0.16}, "alignment_and_images_included_in_r²SCAN_eV": -0.76, "reference_sites_in_r²SCAN": [{"neighbours": "4 N at 1.73 to 1.74 Å", "Bader_charge_e": 3.08}]}], "structure_in_r²SCAN": {"shape": "One N lies between the sites, with 1 C at 1.50 Å, 3 Si at 1.76 to 2.05 Å and 1 N at 2.23 Å. One C lies on a 3-fold site of N, with 1 N at 1.50 Å and 3 Si at 1.80 to 1.83 Å. Those two atoms are 1.50 Å apart. The site of N that holds C is of kind 1 of 2, which has 3 Si at 1.73 to 1.74 Å in the perfect crystal.", "largest_force_eV_per_Å": 0.02, "triplet_above_the_closed_shell_at_this_structure_and_k_point_eV": 4.35, "nearest_and_most_shifted_atoms": {"columns": "atom, x, y and z (Å from the defect's middle), Bader charge (e), and initial-state shift (eV; C 1s, N 1s and Si 2p) from its own site in the perfect crystal, or for one of the defect's own atoms from its reference", "rows": ["N1 -0.698 -0.004 0.275 -1.80 -2.00", "C2 0.698 0.004 -0.275 -1.84 -7.06", "Si3 -1.845 -1.270 -0.161 +3.09 -1.56", "Si4 0.858 0.976 -1.777 +3.01 -1.51", "Si5 0.823 0.982 1.242 +3.04 -1.43", "Si6 1.047 -1.797 -0.257 +3.01 -1.37", "Si7 -1.927 1.136 1.101 +3.08 -1.30", "N8 -2.593 -0.508 1.345 -2.23 -2.19", "N9 -0.472 2.116 1.350 -2.30 -1.68", "N10 -2.066 -0.463 -1.778 -2.30 -1.56", "N11 -0.533 -2.482 -0.275 -2.29 -1.35", "Si12 -2.090 1.256 -1.701 +3.08 -1.14", "N13 -0.521 2.008 -1.771 -2.31 -0.99", "N14 -2.882 1.782 -0.265 -2.31 -1.29", "N15 2.290 1.961 -1.721 -2.32 -0.71", "N16 1.921 -2.208 -1.718 -2.32 -0.76", "N17 -2.857 1.798 2.633 -2.28 -1.46"]}, "references": {"C_Si(0)": "One C lies on a 4-fold site of Si, with 4 N at 1.52 to 1.54 Å."}, "primitive_cell_Å": ["0.0000 0.0000 -2.9061", "3.8027 -6.5865 0.0000", "-7.6055 0.0000 0.0000"], "supercell_matrix": [[0, 2, 1], [0, 1, -1], [-4, -1, 0]], "nearest_image_Å": 13.2}, "run_times": ["r²SCAN relaxation in VASP, with core levels and a triplet's single point (169 atoms): 1,469 s on 16 vCPUs (AMD EPYC).", "r²SCAN relaxation of the perfect cell in VASP, with core levels and Bader charges (168 atoms): 447 s on 16 vCPUs (AMD EPYC).", "r²SCAN relaxation in VASP, with core levels, a triplet's single point and Bader charges (168 atoms): 821 s on 16 vCPUs (AMD EPYC).", "r²SCAN single point in VASP, and its Bader charges in critic2, 3 runs (168 to 169 atoms): 226 to 265 s each on 16 vCPUs (AMD EPYC, Intel Xeon).", "r²SCAN single points without a core hole and with each, in VASP, from a semilocal warm-up, 4 runs (168 to 169 atoms): 382 to 1,086 s each on 16 vCPUs (AMD EPYC).", "HSE06 single point without a core hole, in VASP, from a semilocal warm-up, 3 runs (168 to 169 atoms): 661 to 839 s each on 16 vCPUs (AMD EPYC, Intel Xeon).", "HSE06 single point with a core hole, in VASP, from a semilocal warm-up, 7 runs (168 to 169 atoms): 758 to 1,051 s each on 16 vCPUs (AMD EPYC, Intel Xeon).", "PBEsol single points without a core hole and with each, in VASP, from a semilocal warm-up, 4 runs (168 to 169 atoms): 148 to 350 s each on 16 vCPUs (AMD EPYC, Intel Xeon).", "PBEsol single point without a core hole, in VASP, from a semilocal warm-up (168 atoms): 168 s on 16 vCPUs (AMD EPYC)."]}